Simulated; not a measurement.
{"formula": "Al2(SO4)(OH)3Cl·6H2O", "space_group": "C2/c", "property": "orbital make-up of the electronic states", "method": {"name": "r²SCAN+rVV10, with Löwdin's projections of the states", "program": "our DFT code", "known_error": "In our tests on 61 crystals, our DFT code and VASP agreed within 0.05 eV on a centre and 1 point on a share nine times in ten, but another choice of orbitals often changes a share by 10 to 60% of itself, and typically moves a centre by 0.1 eV, or by 0.3 for an early metal's d and 0.7 for a metal's p."}, "notes": ["Our DFT code projects the states on free atoms' orbitals, made orthogonal by Löwdin's method, and our own script averages over energy, so counts and shares are approximate.", "A shell's centre is the mean energy of the middle 80% of its filled states, over all its element's atoms, and its marks are the means around their 10% and 90% points. Its count includes its share of the bonds, so a formally empty shell has one too.", "What a shell has below the lowest energy that is counted, as in the 2s bands of N, O and F, is left out, so its count can be short.", "Energies are from the valence-band top, and states are counted down to −12 eV. A shell may have gaps between its marks, so its centre is a mean and needn't be a level. Weight in a distant band can pull a mark far out, and the centre too.", "The shares of the highest filled and the lowest empty state are means over any states that are degenerate with them. Those within 0.3 eV can differ, since a flatter band nearby can outweigh that state.", "The remaining notes are on the crystal's structure and ground state.", "The gap in r²SCAN+rVV10 is typically 20 to 30% too narrow, by our tests."], "caution": "Some of these results are doubtful; see the notes after them.", "values": {"filled_shells": {"Al 3p": {"electrons_per_atom": 0.7, "centre_eV": -4.21, "lower_mark_eV": -6.5, "upper_mark_eV": -1.8}, "H 1s": {"electrons_per_atom": 0.4, "centre_eV": -6.56, "lower_mark_eV": -8.1, "upper_mark_eV": -3.7}, "S 3p": {"electrons_per_atom": 1.2, "centre_eV": -5.63, "lower_mark_eV": -7.5, "upper_mark_eV": -3.5}, "Cl 3p": {"electrons_per_atom": 5.6, "centre_eV": -0.4, "lower_mark_eV": -1.6, "upper_mark_eV": -0.1}, "O 2p": {"electrons_per_atom": 5.0, "centre_eV": -3.19, "lower_mark_eV": -7.2, "upper_mark_eV": -0.3}}, "shares_within_0.3_eV_of_the_valence_band_top_percent": {"O 2p": 76, "Cl 3p": 23, "H 1s": 1, "the rest": 1}, "shares_within_0.3_eV_of_the_conduction_band_bottom_percent": {"H 1s": 48, "O 2p": 3, "Al 3p": 2, "the rest": 47}, "shares_of_the_highest_filled_state_percent": {"O 2p": 69, "Cl 3p": 30, "the rest": 1}, "shares_of_the_lowest_empty_state_percent": {"H 1s": 50, "O 2p": 2, "the rest": 48}}, "structure": {"cell": {"a": 11.848, "b": 15.985, "c": 7.348, "beta": 125.54}, "sites": [["Al", "8f", 0.1809, 0.1712, 0.3979], ["H", "4e", 0, 0.0706, 0.25], ["H", "8f", 0.0716, 0.2987, 0.4485], ["H", "8f", 0.109, 0.1534, 0.0022], ["H", "8f", 0.1149, 0.2505, 0.0426], ["H", "8f", 0.1485, 0.1034, 0.6905], ["H", "8f", 0.1912, 0.3709, 0.1854], ["H", "8f", 0.2045, 0.435, 0.7093], ["H", "8f", 0.2055, 0.4726, 0.5112], ["S", "4e", 0, 0.6021, 0.25], ["Cl", "4e", 0, 0.9315, 0.25], ["O", "4e", 0, 0.1316, 0.25], ["O", "8f", 0.0349, 0.3449, 0.9424], ["O", "8f", 0.1208, 0.4507, 0.8172], ["O", "8f", 0.1426, 0.28, 0.432], ["O", "8f", 0.1573, 0.1971, 0.1182], ["O", "8f", 0.218, 0.1239, 0.6693], ["O", "8f", 0.252, 0.4318, 0.6342]], "relaxed_in": "r²SCAN+rVV10", "starting_structure": "a calculated one from the Materials Project"}, "ground_state": {"method": "r²SCAN+rVV10", "program": "our DFT code", "energy_above_hull_meV_per_atom": 0, "magnetic_order": "none"}, "notes_on_the_results": {"notes": ["The rest of the states lies in shells that aren't named, such as most elements' outer s, or in no orbital, as between the atoms. At the conduction-band bottom it is so large that the named shells are a poor description."]}, "run_times": {"this_property": ["Our DFT code, r²SCAN+rVV10 single point with density of states (64 atoms, 4×4×4 k-mesh, 9×9×9 k-mesh for the density of states): 2.5 min on 16 vCPUs (AMD EPYC)."]}}